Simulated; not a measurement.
{"formula": "CsNaSnBr4", "space_group": "P2_1/m", "property": "relaxed structure and formation energy", "method": {"name": "r²SCAN+rVV10", "program": "dft"}, "notes": ["A learned potential took the relaxation's first steps, and DFT finished it. No distortion of lower symmetry was looked for, except any that an order of spins or orbitals brings, so the crystal may be unstable against one.", "The values with spin–orbit coupling rest on a further run, with no atom moved. All the others leave it out.", "The hull is built from a list of measured and predicted phases of these elements, in the same method. Most of those were relaxed by a learned potential and then loosely by DFT, which in a few left the potential's cell as it was.", "A label such as Br1 counts that element's sites, in the structure's order.", "The formation energy is relative to bcc Cs, bcc Na, grey Sn and solid Br₂.", "Our list of phases has no other structure of this formula, so none was compared.", "The gap of a halide in r²SCAN+rVV10 is typically 25 to 35% too narrow, by our tests."], "caution": "Some of these results are doubtful; see the notes after them.", "structure": {"cell": {"a": 7.448, "b": 7.256, "c": 9.264, "beta": 96.89}, "sites": [["Cs", "2e", 0.1914, 0.25, 0.0553], ["Na", "2e", 0.372, 0.25, 0.664], ["Sn", "2e", 0.8347, 0.25, 0.5903], ["Br", "2e", 0.4439, 0.25, 0.3855], ["Br", "2e", 0.6899, 0.25, 0.8664], ["Br", "4f", 0.0916, -0.0051, 0.7081]], "relaxed_in": "r²SCAN+rVV10", "before_relaxation": {"source": "a calculated one from the Alexandria database", "space_group": "P2_1/m", "cell": {"a": 8.048, "b": 7.876, "c": 9.153, "beta": 101.76}, "sites": [["Cs", "2e", 0.1518, 0.25, 0.0824], ["Na", "2e", 0.3876, 0.25, 0.6736], ["Sn", "2e", 0.8432, 0.25, 0.5374], ["Br", "2e", 0.4873, 0.25, 0.3976], ["Br", "2e", 0.7311, 0.25, 0.8291], ["Br", "4f", 0.1244, 0.0051, 0.7089]]}}, "values": {"formation_energy_eV_per_atom": -1.389, "energy_above_hull_meV_per_atom": 94, "cohesive_energy_eV_per_atom": 3.0, "band_gap_eV": 3.33, "gap_is_direct": false, "least_direct_gap_eV": 3.42, "density_g_per_cm3": 3.97, "volume_Å3_per_atom": 35.5, "magnetic_order": "none", "formation_energy_with_spin_orbit_eV_per_atom": -1.383, "band_gap_with_spin_orbit_eV": 3.23, "least_direct_gap_with_spin_orbit_eV": 3.32, "dimensions_of_bonding": 3, "is_polar": false, "nearest_neighbours_Å": {"Na–Br": 2.7, "Sn–Br": 2.79, "Cs–Br": 3.39}, "neighbours": {"Cs": "9 Br at 3.39 to 4.29 Å and 1 Na at 4.02 Å", "Na": "4 Br (1 at 2.70, 1 at 2.84 and 2 at 2.86 Å) [NaBr₄, with angles of 81, 112, 113 and 118°]", "Sn": "6 Br (3 at 2.79 to 2.89 and 3 at 3.28 to 3.39 Å)", "Br1": "1 Na at 2.70 Å, 1 Sn at 3.28 Å and 1 Cs at 3.39 Å", "Br2": "1 Na at 2.84 Å, 1 Sn at 2.89 Å and 4 Cs (2 at 3.78, 1 at 3.93 and 1 at 4.29 Å)", "Br3": "2 Sn at 2.79 and 3.39 Å, 1 Na at 2.86 Å and 2 Cs at 3.68 and 3.71 Å"}, "shortest_distances_of_other_pairs_Å": {"Na–Sn": 3.59}, "lowest_mixture_of_other_formulas": [{"formula": "CsSn2Br5", "space_group": "I4/mcm", "share_of_atoms": 0.49, "formation_energy_eV_per_atom": -1.18, "structure_is_from": "the Materials Project"}, {"formula": "NaBr", "space_group": "Fm-3m", "share_of_atoms": 0.286, "formation_energy_eV_per_atom": -1.8, "structure_is_from": "the Materials Project"}, {"formula": "Cs4SnBr6", "space_group": "R-3c", "share_of_atoms": 0.225, "formation_energy_eV_per_atom": -1.741, "structure_is_by_analogy": true}], "energy_above_that_mixture_meV_per_atom": 94}, "notes_on_the_results": {"notes": ["The crystal's relaxation moved far from the starting structure.", "Through its 4 Br, Na shares edges with 2 Sn, and corners with 2 Sn. Through its 6 Br, Sn shares edges with 2 Na and 2 Sn, and corners with 2 Na. That count leaves out Cs.", "No moments survive from a start with parallel spins.", "The band gap is indirect, from a point near k = (0, 0.3, 0.5) to a point near k = (0.28, 0, −0.12). The least direct gap lies at the zone-boundary point k = (0, 0, 0.5). Here k is in the reciprocal axes of the conventional cell."], "on_the_method": {"known_error": "On compounds with a large volume per atom in our tests, it missed measured formation enthalpies by 0.06 eV per atom and volumes by 1.7% on average. Its competing phases and elements may have used any of our builds. Put on one zero, their energies agreed within 0.13 meV per atom in nine of ten, but about one magnetic run in fifty ended in another state."}}, "run_times": {"relaxation_and_ground_state": ["The learned potential PET-MAD, first guess at the structure, which DFT may not use (14 atoms): 12 s on 4 vCPUs (Intel Xeon).", "r²SCAN+rVV10 single point (14 atoms, 3×3×3 k-mesh, spin-polarised): 5 s on 16 vCPUs (AMD EPYC).", "r²SCAN+rVV10 single point (14 atoms, 12 k-points): 8 s on 4 vCPUs (Intel Xeon).", "r²SCAN+rVV10 relaxation, 3 runs (14 atoms): from 7 s (24 k-points, 2 steps) to 50 s (3×3×3 k-mesh, 18 steps) on 16 vCPUs, summing to 67 s.", "r²SCAN+rVV10 single point with band energies, 3 runs (14 atoms, 24 k-points): from 10 s (bands at 30 k-points) to 15 s (bands at 71 k-points) on 16 vCPUs (Intel Xeon), summing to 38 s.", "r²SCAN+rVV10+SOC single point with band energies (14 atoms, 12 k-points, bands at 14 k-points): 19 s on 16 vCPUs (Intel Xeon).", "Together these used 36 vCPU-minutes."]}}